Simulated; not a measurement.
{"formula": "Sr3Pt2Sb3", "space_group": "Cmcm", "property": "relaxed structure and formation energy", "method": {"name": "r²SCAN+rVV10", "program": "our DFT code"}, "notes": ["A learned potential took the relaxation's first steps, and DFT finished it. No distortion of lower symmetry was looked for, except any that an order of spins or orbitals brings, so the crystal may be unstable against one.", "The values with spin–orbit coupling rest on a further run, with no atom moved. All the others leave it out. In our tests on six compounds, our DFT code and VASP differed by 0.01 eV per atom on average in the coupling's effect on the formation energy.", "The hull is built from a list of measured and predicted phases of these elements, in the same method. Most of those were relaxed by a learned potential and then loosely by DFT, which in a few left the potential's cell as it was.", "In our tests the cohesive energies of 22 transition metals missed by 0.4 eV per atom on average, and a compound carries its elements' errors in proportion.", "The states at the Fermi level are averaged over about 0.1 eV.", "A label such as Sr1 counts that element's sites, in the structure's order.", "The formation energy is relative to fcc Sr (ferromagnetic in r²SCAN+rVV10, unlike the real metal; the moments lower that metal by about 8 meV per Sr atom), fcc Pt and rhombohedral Sb.", "Our list of phases has no other structure of this formula, so none was compared."], "values": {"formation_energy_eV_per_atom": -1.06, "energy_above_hull_meV_per_atom": 30, "cohesive_energy_eV_per_atom": 4.37, "band_gap_eV": 0.0, "states_at_fermi_level_per_eV_per_atom": 0.28, "unenhanced_sommerfeld_coefficient_mJ_per_K2_per_mol_of_atoms": 0.66, "density_g_per_cm3": 7.99, "volume_Å3_per_atom": 26.44, "magnetic_order": "none", "formation_energy_with_spin_orbit_eV_per_atom": -1.042, "band_gap_with_spin_orbit_eV": 0.0, "states_at_fermi_level_with_spin_orbit_per_eV_per_atom": 0.29, "dimensions_of_bonding": 3, "is_polar": false, "nearest_neighbours_Å": {"Pt–Sb": 2.68, "Sr–Pt": 3.26, "Sr–Sb": 3.27}, "neighbours": {"Sr1": "5 Sb (2 at 3.27, 2 at 3.41 and 1 at 3.45 Å), 4 Pt at 3.42 Å and 6 Sr (2 at 3.93 and 4 at 4.05 Å)", "Sr2": "4 Pt (1 at 3.26, 2 at 3.41 and 1 at 3.54 Å), 7 Sb at 3.30 to 3.64 Å and 4 Sr (1 at 3.93, 1 at 4.00 and 2 at 4.05 Å)", "Pt": "4 Sb (2 at 2.68, 1 at 2.78 and 1 at 2.87 Å) and 6 Sr at 3.26 to 3.54 Å", "Sb1": "2 Pt at 2.78 Å (116° apart) and 7 Sr (2 at 3.27, 4 at 3.37 and 1 at 3.45 Å)", "Sb2": "3 Pt (2 at 2.68 and 1 at 2.87 Å), 1 Sb at 3.18 Å and 6 Sr at 3.30 to 3.64 Å"}, "lowest_mixture_of_other_formulas": [{"formula": "SrPtSb", "space_group": "I4_1md", "share_of_atoms": 0.708, "formation_energy_eV_per_atom": -1.065, "structure_is_from": "Alexandria"}, {"formula": "Sr5Sb4", "space_group": "Cmce", "share_of_atoms": 0.25, "formation_energy_eV_per_atom": -1.254, "structure_is_by_analogy": true}, {"formula": "PtSb2", "space_group": "Pa-3", "share_of_atoms": 0.042, "formation_energy_eV_per_atom": -0.53, "structure_is_from": "the Materials Project"}], "energy_above_that_mixture_meV_per_atom": 30}, "structure": {"cell": {"a": 4.702, "b": 11.443, "c": 15.728}, "sites": [["Sr", "4c", 0, 0.1287, 0.25], ["Sr", "8f", 0, 0.4132, 0.1104], ["Pt", "8f", 0, 0.3022, 0.6], ["Sb", "4c", 0, 0.8268, 0.25], ["Sb", "8f", 0, 0.1314, 0.0332]], "relaxed_in": "r²SCAN+rVV10", "before_relaxation": {"source": "a calculated one from the Alexandria database", "space_group": "Cmcm", "cell": {"a": 4.745, "b": 11.561, "c": 15.918}, "sites": [["Sr", "4c", 0, 0.1302, 0.25], ["Sr", "8f", 0, 0.4137, 0.1103], ["Pt", "8f", 0, 0.3008, 0.6006], ["Sb", "4c", 0, 0.8281, 0.25], ["Sb", "8f", 0, 0.1322, 0.0333]]}}, "notes_on_the_results": {"notes": ["The relaxed crystal is itself among the listed phases, one from Alexandria.", "No moments survive from a start with parallel spins.", "Its electrons could fill whole bands, but these overlap the next by at least 1.51 eV."], "on_the_method": {"known_error": "On compounds with a large volume per atom in our tests, it missed measured formation enthalpies by 0.06 eV per atom and volumes by 1.7% on average. Its competing phases and elements may have used any of our builds. Put on one zero, their energies agreed within 0.13 meV per atom in nine of ten, but about one magnetic run in fifty ended in another state."}}, "run_times": {"relaxation_and_ground_state": ["The learned potential PET-MAD, first guess at the structure, which DFT may not use (16 atoms): 9 s on 4 vCPUs (AMD EPYC).", "Our DFT code, r²SCAN+rVV10 single point (16 atoms, 24 k-points, spin-polarised): 39 s on 4 vCPUs (Intel Xeon).", "Our DFT code, r²SCAN+rVV10 single point, 3 runs (16 atoms): from 6 s (96 k-points, light settings) to 53 s (288 k-points) on 16 vCPUs, summing to 70 s.", "Our DFT code, r²SCAN+rVV10 relaxation (16 atoms, 96 k-points, 7 steps): 43 s on 16 vCPUs (Intel Xeon).", "Our DFT code, r²SCAN+rVV10 single point with band energies (16 atoms, 120 k-points, bands at 112 k-points): 29 s on 16 vCPUs (Intel Xeon).", "Our DFT code, r²SCAN+rVV10 single point with density of states (16 atoms, 54 k-points, 432-point k-mesh for the density of states): 28 s on 16 vCPUs (Intel Xeon).", "Our DFT code, r²SCAN+rVV10+SOC single point with density of states (16 atoms, 54 k-points, 432-point k-mesh for the density of states): 52 s on 16 vCPUs (AMD EPYC).", "Together these used 62 vCPU-minutes."]}}